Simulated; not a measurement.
{"formula": "Ag3MnO4", "space_group": "C2/c", "property": "band gap", "method": {"name": "HSE06, without phonons or spin–orbit coupling", "program": "dft", "known_error": "In our tests on 44 magnetic insulators of 3d metals, HSE06 missed the measured gap, mostly an edge of absorption, by 0.7 eV on average, and was usually too wide."}, "notes": ["The least direct gap is taken within one spin.", "HSE06's band edges were sought on its k-mesh, at points where the ground state's bands lie at or near their edges, and where its own levels pointed to a narrower gap. So a place that symmetry doesn't fix is usually taken from those bands, and is only rough.", "HSE06 can hold up moments and open a false gap in a compound that is really a metal, as many with one d electron or a mixed valence are.", "Coordinates of k are in the reciprocal axes of the conventional cell.", "The remaining notes are on the crystal's structure and ground state.", "r²SCAN+U can choose the wrong magnetic order, or give one to a crystal that really has none."], "caution": "The crystal's structure or ground state is in some doubt; see the notes after the results.", "values": {"band_gap_eV": 1.48, "gap_type": "indirect", "valence_top_at": "zone-boundary point k = (0.5, 0.5, 0)", "conduction_bottom_at": "near k = (0.1, 0, 0.38)", "least_direct_gap_eV": 1.59, "least_direct_gap_at": "near k = (0.28, 0.35, 0.06)", "sizes_of_the_largest_moments_within_atomic_spheres_μB": {"Mn": 1.65}}, "structure": {"cell": {"a": 10.216, "b": 4.908, "c": 10.24, "beta": 117.31}, "sites": [["Ag", "4a", 0, 0, 0], ["Ag", "8f", 0.2339, 0.451, 0.0924], ["Mn", "4e", 0, 0.5231, 0.25], ["O", "8f", 0.0889, 0.3128, 0.399], ["O", "8f", 0.1236, 0.2866, 0.72]], "relaxed_in": "r²SCAN+U (U = 1.7 eV on Mn)", "starting_structure": "a guess, made by putting other elements into another crystal's structure, and relaxing or resizing it with learned potentials"}, "ground_state": {"method": "r²SCAN+U", "program": "dft", "energy_above_hull_meV_per_atom": 128, "band_gap_eV": 0.37, "magnetic_order": "ferromagnetic", "kind_of_order_is_decided_in_this_method": false}, "notes_on_the_results": {"notes": ["Both edges belong to the majority spin.", "The remaining notes are on the crystal's structure and ground state.", "The magnetic order is undecided, since the lowest states are too close to rank with confidence.", "The gap depends on the order: in r²SCAN+U and on the same k-points, another state, with opposed spins and no net moment, has a gap that is 0.36 eV wider."]}, "run_times": {"this_property": ["HSE06 single point with band energies (16 atoms, 50 k-points, bands at 8 k-points, spin-polarised): 55 s on 16 vCPUs (AMD EPYC)."]}}